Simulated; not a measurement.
{"formula": "Ag2Cr3TaS8", "space_group": "R-3m", "property": "lattice thermal conductivity", "of": {"temperature_K": 300}, "method": {"name": "harmonic phonons by finite displacements in r²SCAN", "program": "Our DFT code for the forces and phonopy 4.13 for the interpolation, with our own scripts for the force constants and sums", "known_error": "In our tests of r²SCAN, 11 of 136 crystals with a measured structure had an imaginary mode, and in 7 crystals whose lowest mode was at 20i to 73i cm⁻¹, VASP's lay within 9 cm⁻¹ of it."}, "notes": ["The values leave out spin–orbit coupling.", "The remaining notes are on the crystal's structure and ground state.", "r²SCAN can choose the wrong magnetic order, or give one to a crystal that really has none."], "caution": "Some of these results are doubtful; see the notes after them.", "values": {"conductivity_W_per_m_K": null}, "structure": {"cell": {"a": 7.308, "c": 17.527}, "sites": [["Ag", "6c", 0, 0, 0.3724], ["Cr", "9d", 0.5, 0, 0.5], ["Ta", "3a", 0, 0, 0], ["S", "6c", 0, 0, 0.2337], ["S", "18h", 0.151, 0.849, 0.088]], "relaxed_in": "r²SCAN", "starting_structure": "a calculated one from the Materials Project"}, "ground_state": {"method": "r²SCAN", "program": "our DFT code", "energy_above_hull_meV_per_atom": 3, "magnetic_order": "antiferromagnetic"}, "notes_on_the_results": {"notes": ["No conductivity was calculated, since the Boltzmann equation needs every phonon to be real.", "With so small a gap the electrons are smeared by 0.15 eV, as a metal's are, which can put some of them across it.", "There are imaginary modes at 2 of the 4 wavevectors that were calculated. The lowest calculated mode is 19i cm⁻¹ at Γ. It has 52% of its kinetic energy on Ta, 25% on S and 21% on Cr, and moves the atoms mostly perpendicular to c. Ta moves furthest. So the crystal would probably distort at 0 K, unless zero-point motion prevents it. Heat can make such a structure stable, which harmonic phonons can't show.", "The remaining notes are on the crystal's structure and ground state.", "The ground state's band edges weren't searched for again with spin–orbit coupling, so its gap with that may be too wide.", "Calculated moments can open a gap as narrow as this crystal's in one that is really a metal, as r²SCAN's do in TaSe₂, though a real gap may also be wider."]}, "run_times": {"this_property": ["Our DFT code, r²SCAN single point, 77 runs (spin-polarised): from 26 s (28 atoms, 108 k-points) to 10 min (56 atoms, 128 k-points) on 16 vCPUs, summing to 5.0 h.", "phonopy, phonon spectrum and thermal properties from given force constants (14 atoms): 1 s on 4 vCPUs (AMD EPYC).", "phonopy, phonon density of states from given force constants (14 atoms): 2 s on 4 vCPUs (AMD EPYC).", "Together these used 79 vCPU-hours."]}}